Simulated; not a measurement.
{"what": "The least recoil energy that knocks MgCl off a surface, as in sputtering and in the ion step of plasma atomic layer etching", "surface": "bare MgO(100), then modified (O replaced by 2 Cl: 8 in the cell, or 5.7 per nm²)", "kick": "It's given to the group MgCl, led by its Mg, with ligands that it shared with its neighbours, along the outward normal. All its atoms get the same velocity, whereas a real collision usually hits one. Of a recoil of the Mg alone, only 41% would be the motion of the group as a whole, so its threshold could be quite different.", "series": "Other records change the material, its ending, the modifier, its coverage, the kicked atoms or the angle.", "method": "Born–Oppenheimer molecular dynamics in plane-wave PAW DFT, with r²SCAN in VASP, a cutoff of 400 eV and no dipole correction. It has Γ alone, Gaussian smearing of 0.08 eV, whose free energy it follows, and the PAW files Cl, Mg and O.", "search": "The kicked atoms are given one common velocity, and the rest start still, at 0 K. Velocity Verlet moves them on VASP's forces, with no thermostat and a time step that keeps each move under about 0.1 Å. As bonds stretch, the electrons are solved again from spin-polarised starts, and a lower state is taken. A trial near the threshold then goes back to about where that state became the lower. The energy that it still gains is added to the outward motion of the kicked atoms and their ligands. A trial ends once the leading atom has turned back, or has come clear, with whatever it carries, by 2.5 Å more than the covalent radii's sum and at least 4 Å, or by 0.8 Å less once it's over the whole slab and pulled by under 0.2 eV/Å. One that does neither in 1.6 ps or 700 steps, or that nears the slab's next image, counts as not leaving. One that is clear counts as leaving if it has energy to spare. That is its kinetic energy along the normal, less the binding that remains and the numerical drift of the total energy, of which a hot molecule, or one with atoms that weren't kicked, is charged only its rise's share. The binding comes from the slab and the fragment calculated apart, each neutral and as it stands. Kicks are tried until one that takes it off and one that doesn't lie within 6%. That assumes that a stronger kick never does less, which can fail where the atom runs into others or can take them with it. Where that seemed likely, a weaker kick was tried too.", "limits": "This is one site and one direction, and counts only the first flight. What leaves is taken to be neutral, and the electrons stay in their lowest state that was found. Their total spin is free to change, which a real flight may be too quick for, and would then cost more. There are no vibrations, which would spread the threshold, and no spin–orbit coupling, which would lower it for a heavy open-shell atom. It isn't the ion energy at which sputtering begins, since an ion passes on only part of its energy, and that has to be turned outwards.", "check_against_measurements": "Three thresholds in r²SCAN were checked against electron-beam damage. A threshold's largest part is the energy to free an atom, which was checked by 24 elements' cohesive energies, without zero-point or spin–orbit terms. In r²SCAN those are a mean of 0.36 eV (6%) off, and the differences between elements 0.51 eV (25%), of which 94% have the right sign. The three thresholds meet the marks that were set beforehand, and those differences miss theirs, of 20%. Neither check has a surface of this sort, so it's unchecked.", "slab": "Mg₄₈Cl₁₆O₄₀, over 141 Å². The slab was cut from the bulk crystal, with 3 planes, of which the lowest is held. Its back is bare and relaxed. The modified layer is the lowest, in r²SCAN+rVV10 in our DFT code, of those that learned potentials proposed after 31,192 trial structures. A plasma leaves a layer that is less ordered, and often thicker. Its lattice is r²SCAN+rVV10's, from our DFT code. Its free atoms were relaxed in r²SCAN in VASP, to a largest force of 0.04 eV/Å.", "threshold_in_r²SCAN": {"eV": 7.74, "between_eV": [7.564, 7.92], "found": "as the middle of those two kicks, to within 2.3%", "the_Mg_leaves_just_above_it_as": "MgCl₂"}, "the_kicked_atoms": {"about": "In r²SCAN, before the kick. Bonds are judged by distance, up to 1.25 times the covalent radii's sum, but none is counted between a compound's cations, and only one for an H on a non-metal. Bader's charges scatter by about 0.1 e between like atoms.", "kicked_mass_Da": 59.8, "depth_of_the_Mg_under_the_highest_atom_Å": 1.42, "bonds_to_the_rest_Å": {"Mg–Cl": [2.46, 2.56, 2.56, 2.62, 2.82], "Cl–Mg": [2.41]}, "bonds_within_the_group_Å": {"Mg–Cl": [2.42]}, "Bader_charges_e": {"the_kicked_Mg": 1.7, "the_whole_group": 0.87, "mean_of_the_atoms_that_hold_it": {"Cl": -0.86, "Mg": 1.68}}, "the_slab's_gap_on_these_k_points_eV": 4.21}, "frozen_removal_energy": {"about": "The energy to take the kicked atoms far away with every atom frozen, theirs and the slab's, as single points on the r²SCAN structure. The slab and the free atoms are each neutral, and each the lowest that a few starting spins led to. The other methods start from r²SCAN's electronic states, and only rVV10 has long-range dispersion. Nothing relaxes, so it's more than a desorption energy.", "eV": {"r²SCAN": 7.54, "r²SCAN+rVV10": 7.79, "PBEsol": 7.16, "RPBE": 6.21, "HSE06": 7.68}, "the_methods": "agree that it costs energy", "spread_eV": 1.58, "spread_%_of_r²SCAN's": 21.0, "moments_in_r²SCAN_μB": {"free MgCl": 1, "the slab that is left": 0.99}}, "trials_in_r²SCAN": [{"kick_eV": 6.01, "outcome": "the Mg turned back", "after_fs": 577, "steps_calculated": 199, "highest_rise_of_the_group's_centre_Å": 5.66, "drift_of_the_total_energy_%_of_the_kick": 2.3}, {"kick_eV": 7.224, "outcome": "the Mg turned back, while still moving fast sideways", "after_fs": 635, "steps_calculated": 222, "highest_rise_of_the_group's_centre_Å": 6.04, "drift_of_the_total_energy_%_of_the_kick": 3.0}, {"kick_eV": 7.564, "outcome": "the Mg turned back", "after_fs": 666, "steps_calculated": 237, "highest_rise_of_the_group's_centre_Å": 5.78, "drift_of_the_total_energy_%_of_the_kick": 1.4}, {"kick_eV": 7.92, "outcome": "MgCl₂ leaves", "after_fs": 289, "steps_calculated": 110, "highest_rise_of_the_group's_centre_Å": 6.31, "kinetic_energy_along_the_normal_eV": 0.65, "binding_that_remains_eV": 0.4, "spare_eV": 0.22, "drift_of_the_total_energy_%_of_the_kick": 0.6}, {"kick_eV": 8.684, "outcome": "MgCl₂ leaves", "after_fs": 226, "steps_calculated": 95, "highest_rise_of_the_group's_centre_Å": 6.47, "kinetic_energy_along_the_normal_eV": 1.61, "binding_that_remains_eV": 0.03, "spare_eV": 1.54, "drift_of_the_total_energy_%_of_the_kick": 0.5}, {"kick_eV": 10.86, "outcome": "MgCl₂ leaves", "after_fs": 152, "steps_calculated": 78, "highest_rise_of_the_group's_centre_Å": 5.72, "kinetic_energy_along_the_normal_eV": 2.88, "binding_that_remains_eV": 0.1, "spare_eV": 2.73, "drift_of_the_total_energy_%_of_the_kick": 0.6}], "the_slowest_flight_that_left": {"about": "In r²SCAN, after the kick of 7.92 eV. The rise, the kinetic energy and the pull are along the normal, for the centre of mass of the kicked atoms with any ligands that hung on them, less any that have broken away. Their moment is that within the PAW spheres, which hold only part of it.", "columns": ["fs", "rise_Å", "kinetic_energy_eV", "the_cell's_potential_energy_eV", "pull_back_eV_per_Å", "moment_μB"], "rows": [[10.16, 0.51, 7.57, 0.35, 1.14, 0.0], [21.25, 1.05, 6.86, 1.0, 1.43, 0.0], [32.84, 1.57, 6.04, 1.7, 1.71, 0.0], [43.04, 2.01, 5.24, 2.35, 1.97, 0.0], [56.55, 2.54, 4.15, 3.09, 2.13, 0.0], [70.92, 3.03, 3.09, 3.56, 2.21, 0.0], [88.63, 3.53, 1.95, 3.85, 2.34, 0.0], [113.99, 4.05, 0.82, 3.73, 1.33, 0.0], [140.81, 4.51, 1.18, 4.02, 0.01, 0.0], [170.06, 5.01, 0.61, 4.49, 0.99, 0.0], [208.69, 5.54, 0.58, 4.48, 0.93, 0.0], [258.55, 6.03, 0.36, 4.46, -0.5, 0.0]], "hardest_pull_eV_per_Å": 2.36, "at_a_rise_of_Å": 3.66, "as_MgCl₂_comes_clear": {"angle_from_the_normal_deg": 38, "kinetic_energy_of_its_sideways_motion_eV": 0.39, "kinetic_energy_of_its_rotation_and_vibration_eV": 0.71, "kinetic_energy_of_the_slab_eV": 1.32, "largest_move_of_an_atom_of_the_slab_Å": 3.2}}, "tests_of_the_method": {"The frozen removal energy in r²SCAN on a shifted 2×2 mesh": {"eV": 7.55, "difference_eV": 0.0, "difference_%": 0.0}, "The frozen removal energy in r²SCAN with harder or semicore PAW files at 600 eV": {"eV": 7.53, "difference_eV": -0.01, "difference_%": -0.1}}, "structure": {"about": "In Å, with atoms counted from 0.", "cell": [[11.866, 0.0, 0.0], [0.0, 11.866, 0.0], [0.0, 0.0, 21.9]], "symbols": ["Mg", "Mg", "Mg", "Mg", "Mg", "Mg", "Mg", "Mg", "Mg", "Mg", "Mg", "Mg", "Mg", "Mg", "Mg", "Mg", "O", "O", "O", "O", "O", "O", "O", "O", "O", "O", "O", "O", "O", "O", "O", "O", "Mg", "Mg", "Mg", "Mg", "Mg", "Mg", "Mg", "Mg", "Mg", "Mg", "Mg", "Mg", "Mg", "Mg", "Mg", "Mg", "O", "O", "O", "O", "O", "O", "O", "O", "O", "O", "O", "O", "O", "O", "O", "O", "Mg", "Mg", "Mg", "Mg", "Mg", "Mg", "Mg", "Mg", "Mg", "Mg", "Mg", "Mg", "Mg", "O", "O", "O", "O", "O", "O", "O", "O", "Cl", "Cl", "Cl", "Cl", "Cl", "Cl", "Cl", "Mg", "Mg", "Mg", "Cl", "Cl", "Cl", "Cl", "Cl", "Cl", "Cl", "Cl", "Cl"], "positions": [[11.847, 11.859, 2.04], [11.847, 2.96, 2.04], [11.847, 5.926, 2.04], [11.847, 8.892, 2.04], [2.948, 11.859, 2.04], [2.948, 2.96, 2.04], [2.948, 5.926, 2.04], [2.948, 8.892, 2.04], [5.915, 11.859, 2.04], [5.915, 2.96, 2.04], [5.915, 5.926, 2.04], [5.915, 8.892, 2.04], [8.881, 11.859, 2.04], [8.881, 2.96, 2.04], [8.881, 5.926, 2.04], [8.881, 8.892, 2.04], [1.464, 1.476, 2.0], [1.464, 4.442, 2.0], [1.464, 7.408, 2.0], [1.464, 10.375, 2.0], [4.431, 1.476, 2.0], [4.431, 4.442, 2.0], [4.431, 7.408, 2.0], [4.431, 10.375, 2.0], [7.397, 1.476, 2.0], [7.397, 4.442, 2.0], [7.397, 7.408, 2.0], [7.397, 10.375, 2.0], [10.364, 1.476, 2.0], [10.364, 4.442, 2.0], [10.364, 7.408, 2.0], [10.364, 10.375, 2.0], [1.519, 1.445, 4.089], [1.538, 4.389, 4.196], [1.454, 7.429, 4.15], [1.455, 10.477, 4.094], [4.433, 1.469, 4.069], [4.436, 4.338, 4.062], [4.431, 7.418, 4.13], [4.439, 10.482, 4.098], [7.341, 1.431, 4.091], [7.339, 4.375, 4.18], [7.397, 7.415, 4.108], [7.409, 10.491, 4.28], [10.368, 1.4, 4.076], [10.367, 4.429, 4.117], [10.357, 7.401, 4.093], [10.351, 10.453, 4.02], [11.838, 11.869, 4.043], [11.859, 2.921, 4.255], [11.872, 5.921, 4.119], [11.817, 8.942, 4.231], [2.947, 11.867, 4.038], [2.962, 2.95, 4.039], [2.989, 5.932, 4.255], [2.95, 8.914, 4.271], [5.901, 11.88, 4.05], [5.911, 2.937, 4.051], [5.861, 5.907, 4.219], [5.861, 8.884, 4.225], [8.898, 11.879, 4.06], [8.878, 2.902, 4.26], [8.865, 5.898, 4.101], [8.935, 8.899, 4.152], [7.793, 11.047, 7.898], [11.877, 3.178, 6.323], [11.802, 5.92, 6.198], [11.739, 8.65, 6.346], [2.786, 6.015, 6.35], [2.889, 8.814, 6.367], [6.646, 15.518, 7.907], [4.525, 7.514, 8.656], [6.057, 5.998, 6.284], [6.081, 8.875, 6.327], [8.896, 3.146, 6.309], [8.907, 5.921, 6.182], [8.825, 8.712, 6.219], [1.419, 4.566, 6.382], [1.414, 7.435, 6.242], [4.439, 7.421, 6.601], [7.429, 7.349, 6.168], [10.371, 4.469, 6.182], [10.338, 7.315, 6.168], [7.461, 4.521, 6.32], [7.53, 10.169, 6.251], [4.464, 15.897, 6.682], [4.405, 10.771, 6.682], [2.736, 5.842, 8.984], [6.95, 13.302, 6.911], [6.191, 5.758, 9.008], [6.356, 9.131, 8.954], [3.699, 1.854, 9.32], [-1.369, 13.359, 9.228], [2.343, 3.603, 8.017], [2.482, 11.752, 8.489], [-1.725, 9.793, 7.903], [-1.475, 13.087, 6.775], [-3.248, 12.037, 9.911], [12.008, 3.417, 9.03], [0.478, 11.935, 9.828], [1.177, 10.562, 6.635], [2.849, 9.236, 9.118], [8.773, 3.414, 8.997], [1.942, 1.606, 6.672]], "held_atoms": [0, 1, 2, 3, 4, 5, 6, 7, 8, 9, 10, 11, 12, 13, 14, 15, 16, 17, 18, 19, 20, 21, 22, 23, 24, 25, 26, 27, 28, 29, 30, 31], "kicked_atoms": [94, 99], "direction_of_the_kick": [0, 0, 1], "moves_of_over_0.2_Å_by_the_end_of_the_trial_at_7.92_eV": {"Mg 70": [-0.01, 0.23, 0.07], "Mg 71": [0.11, 0.09, 1.23], "O 79": [-0.09, -0.04, -0.28], "Cl 85": [-0.14, 0.12, 0.23], "Cl 86": [-0.07, -0.25, 0.06], "Cl 87": [-0.46, 0.33, 0.07], "Cl 88": [-0.08, 0.18, 0.41], "Cl 89": [-0.16, 0.01, 0.27], "Cl 90": [-0.01, 0.13, 0.2], "Cl 91": [-2.04, -1.19, 3.83], "Mg 92": [-0.48, 0.61, 0.33], "Mg 93": [-0.39, 0.36, 0.13], "Mg 94": [1.2, -0.39, 5.89], "Cl 95": [-0.15, 0.03, 0.14], "Cl 96": [-0.13, 0.13, 0.26], "Cl 97": [-0.02, 0.19, 0.21], "Cl 98": [0.13, -0.2, 0.86], "Cl 99": [3.63, -0.92, 6.61], "Cl 101": [1.01, -1.19, 2.79], "Cl 102": [-0.1, 0.52, 0.4], "Cl 103": [-0.29, 0.16, 0.44]}}, "run_times": ["r²SCAN relaxation in VASP (104 atoms): 345 s on 32 vCPUs (Intel Xeon).", "single point in VASP (r²SCAN), 9 runs (101 to 104 atoms): 86 to 995 s each on 32 vCPUs (AMD EPYC, Intel Xeon).", "single points of a free atom or molecule in VASP, in several spin states (r²SCAN), 5 runs (2 to 3 atoms): 45 to 156 s each on 16 vCPUs (AMD EPYC, Intel Xeon).", "a leg of a r²SCAN trajectory in VASP, 12 runs (104 atoms): 452 to 4,858 s each on 32 vCPUs (AMD EPYC, Intel Xeon).", "single points in VASP (r²SCAN, r²SCAN+rVV10, PBEsol, RPBE), 2 runs (102 to 104 atoms): 130 to 562 s each on 32 vCPUs (AMD EPYC).", "single points of a free atom or molecule in VASP, in several spin states (r²SCAN, r²SCAN+rVV10, PBEsol, RPBE) (2 atoms): 62 s on 16 vCPUs (AMD EPYC).", "r²SCAN single point in VASP, with Bader's charges by critic2 (104 atoms): 121 s on 32 vCPUs (Intel Xeon).", "single points in VASP (r²SCAN, HSE06), 2 runs (102 to 104 atoms): 347 to 1,379 s each on 32 vCPUs (AMD EPYC, Intel Xeon).", "single points of a free atom or molecule in VASP, in several spin states (r²SCAN, HSE06) (2 atoms): 99 s on 16 vCPUs (Intel Xeon)."]}